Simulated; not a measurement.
{"formula": "Pd7CuSb2", "space_group": "I4/mmm", "property": "optical response and colour of a metal", "method": {"name": "r²SCAN", "program": "dft", "known_error": "In our tests on 21 metals, its reflectance near 633 nm missed the measured one by 4 percentage points in the median, but by 19 to 28 in copper, TiN and AuAl₂, and in an earlier test by 38 in VN."}, "notes": ["The spectrum is that of independent particles, without local fields or spin–orbit coupling. The free electrons' damping isn't calculated, but taken as 0.1 eV. The transitions between bands are smeared by 0.1 eV, and their lifetimes, which would smooth peaks and dips, are left out.", "A reflectance is a flat surface's at normal incidence, and the colour is that of its mirror reflection in daylight. They and ε are means over polarisations. The film is free-standing and has that mean ε, and the sunlight is AM1.5G. The sphere is far smaller than the wavelength, and a value for a range is a mean over photon energy.", "The lowest plasmon is taken as the first energy at which ε₁ rises through zero with an ε₂ under 2, or under 5 if that zero is sharp."], "structure": {"cell": {"a": 3.982, "c": 21.656}, "sites": [["Pd", "2a", 0, 0, 0], ["Pd", "4d", 0, 0.5, 0.25], ["Pd", "8g", 0, 0.5, 0.0863], ["Cu", "2b", 0, 0, 0.5], ["Sb", "4e", 0, 0, 0.1659]], "relaxed_in": "r²SCAN", "starting_structure": "a calculated one from the Alexandria database"}, "values": {"unscreened_plasma_energy_of_free_electrons_eV": 5.08, "least_unscreened_plasma_energy_over_polarisations_eV": 4.66, "polarisation_of_plasmon_and_onset": "along c", "lowest_plasmon_eV": null, "interband_onset_eV": null, "reflectance_percent": {"450 nm": 53, "550 nm": 58, "633 nm": 59, "650 nm": 59}, "permittivity_at_633_nm": {"ε1": -5.6, "ε2": 17}, "interband_ε2": {"0.5 eV": 60, "0.75 eV": 39, "1 eV": 32, "1.25 eV": 24, "1.5 eV": 17, "2 eV": 17, "3 eV": 12, "5 eV": 5.1}, "plasmonic_quality_−ε1/ε2_at_633_nm": 0.32, "colour_CIELAB": {"L*": 80, "a*": 0, "b*": 4, "C*": 4}, "sunlight_absorbed_by_an_opaque_piece_percent": 35, "daylight_through_a_10_nm_film_percent": 27, "width_of_hyperbolic_range_eV": 0.0, "absorption_of_a_small_sphere_in_water_um2_per_um3": {"400 to 700 nm": 19, "700 to 1350 nm": 5.3}, "mean_interband_ε2_from_800_to_2500_nm": 32}, "ground_state": {"method": "r²SCAN", "program": "dft", "energy_above_hull_meV_per_atom": 86, "magnetic_order": "none"}, "notes_on_the_results": {"notes": ["The free electrons' plasma energy is 5.08 eV (4.7 across c and 5.8 along c). The plasmon is given for light polarised along c, where the crystal conducts best. That polarisation's ε₁ first rises through zero at 6.71 eV, but with an ε₂ of 3.3 that is too damped to count as a plasmon. With such a loss a zero counts only if its width is under a fifth of its energy, and this one's width is 2.85 eV. That polarisation has no plasmon up to 24 eV.", "For light polarised along c, the ε₂ of the transitions between bands is already over 1 at 0.3 eV, the lowest energy that is looked at, so no onset is given.", "At 633 nm, depending on the polarisation, it reflects 56% across c and 64% along c, a contrast of 8 points.", "The absorption of a small sphere of it in water has no strong, clear peak between 0.5 and 5 eV, but rises to 85 μm² per μm³ by 5 eV. The sphere's plasmon needs ε₁ near −3.5 and a small ε₂.", "From 7.30 eV to 8 eV, the highest that is looked at, ε₁ is negative for one polarisation and positive for another, and that is the widest of several such stretches. But to count as hyperbolic it has to be larger in size than ε₂ in both, and no such range is 0.05 eV wide. Within that stretch it comes nearest at 7.76 eV, where ε is 0.38 + 2.9i across c and −0.41 + 3.1i along c."]}, "run_times": {"this_property": ["r²SCAN single point with independent-particle optics (10 atoms, 400 k-points, 100-point k-mesh for the optics, 176 bands, k·p interpolation between the k-points): 3.2 min on 4 vCPUs (Intel Xeon)."]}}